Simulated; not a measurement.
{"formula": "CrSnF4", "space_group": "C2/c", "property": "electric field gradients and quadrupole couplings", "method": {"name": "r²SCAN+U (U = 1 eV on Cr)", "program": "dft", "known_error": "In our tests on 74 crystals, none a known magnet or with a U, 83 quadrupole couplings lay typically 10% from the measured ones, but small ones can be far off, and in four salts with nearly degenerate d orbitals Fe's Mössbauer splittings were mostly 1.6 to 3 times too large."}, "notes": ["The gradients are for atoms at rest. Vzz is the tensor's principal value of largest size. A coupling is the size of eQVzz/h, for the isotope's tabulated quadrupole moment Q (Stone, IAEA, INDC(NDS)-0833, 2021). A site's number counts its element's sites in the structure's order.", "Spin–orbit coupling is left out, which can move the gradients at and beside Sn. In our tests it moved some heavy elements' by next to nothing, and Bi's in Bi₂Se₃ by over half.", "The gradients are those of the magnetic state, whose order, uneven filling of the orbitals or slight distortion can give a site a gradient or an asymmetry that the structure's symmetry forbids. Where it makes a site's atoms differ, the largest is given. An NQR line leaves out the hyperfine field of that order, which would split it.", "The remaining notes are on the crystal's structure and ground state.", "In our tests on five chlorides and bromides, the gap in r²SCAN with a U was up to 1.5 eV too narrow. We have tested no fluoride, whose gap may be several eV too narrow.", "r²SCAN+U can choose the wrong magnetic order, or give one to a crystal that really has none."], "caution": "Some of these results are doubtful; see the notes after them.", "values": {"sites": {"Cr": {"Vzz_1e21_V_per_m2": -4.16, "asymmetry": 0.49, "Vzz_axis": "at 83° to its shortest bond (to F)", "isotope": "53Cr", "quadrupole_coupling_size_MHz": 15.1, "highest_NQR_line_MHz": 7.84}, "Sn": {"Vzz_1e21_V_per_m2": -2.36, "asymmetry": 0.81}, "F1": {"Vzz_1e21_V_per_m2": 5.05, "asymmetry": 0.96}, "F2": {"Vzz_1e21_V_per_m2": 4.02, "asymmetry": 0.26}}}, "structure": {"cell": {"a": 7.226, "b": 11.139, "c": 5.524, "beta": 127.89}, "sites": [["Cr", "4e", 0, 0.1029, 0.25], ["Sn", "4e", 0, 0.6322, 0.25], ["F", "8f", 0.157, 0.225, 0.1655], ["F", "8f", 0.2161, 0.0164, 0.7675]], "relaxed_in": "r²SCAN+U (U = 1 eV on Cr)", "starting_structure": "a calculated one from the Alexandria database"}, "ground_state": {"method": "r²SCAN+U", "program": "dft", "energy_above_hull_meV_per_atom": 159, "magnetic_order": "ferromagnetic"}, "notes_on_the_results": {"notes": ["By Löwdin's projections, Cr's d orbitals hold 4.39 electrons, and dxy + dx²−y² − (dxz + dyz)/2 − dz² is −0.69, with z along the axis of Vzz. These counts move charge from anions to cations, so they compare only between sites with like neighbours, and to about 0.03 electron. A positive imbalance makes Vzz more positive, but uneven p orbitals, which aren't counted, often outweigh it.", "Where the asymmetry is near 1, Vzz's sign and axis say little.", "The remaining notes are on the crystal's structure and ground state.", "Another structure of this formula, one from Alexandria in space group C2/c too but with its atoms arranged differently, lies 76 meV per atom below the crystal.", "The electrons with a U may settle in several states, and this is the lowest that a search found in this cell."]}, "run_times": {"this_property": ["r²SCAN+U single point with electric field gradients (12 atoms, 256 k-points, spin-polarised): 19 s on 16 vCPUs (AMD EPYC).", "r²SCAN+U single point (12 atoms, 256 k-points, spin-polarised): 26 s on 16 vCPUs (AMD EPYC).", "Together these used 12 vCPU-minutes."]}}